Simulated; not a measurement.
{"formula": "Rb2MgMnBr6", "space_group": "R-3m", "property": "relaxed structure and formation energy", "method": {"name": "r²SCAN+U+rVV10 (U = 1.7 eV on Mn)", "program": "dft", "known_error": "On oxides and halides with a U in our tests, it missed measured formation enthalpies by 0.03 eV per atom and volumes by 2% on average. Its competing phases and elements may have used any of our builds. Put on one zero, their energies agreed within 0.13 meV per atom in nine of ten, but about one magnetic run in fifty ended in another state."}, "notes": ["A learned potential took the relaxation's first steps, and DFT finished it. No distortion of lower symmetry was looked for, except any that an order of spins or orbitals brings, so the crystal may be unstable against one.", "The hull is built from a list of measured and predicted phases of these elements, in the same method. Most of those were relaxed by a learned potential and then loosely by DFT, which in a few left the potential's cell as it was.", "The energies of the metals with a U, and of O₂, F₂ and Cl₂, each have a shift that is fitted to measured formation enthalpies.", "A label such as Rb1 counts that element's sites, in the structure's order.", "The formation energy is relative to bcc Rb, hcp Mg, Mn's fitted energy and solid Br₂.", "Our list of phases has no other structure of this formula, so none was compared.", "Its gap is called direct or indirect in the zone of the magnetic cell, which is twice as large as the crystal's primitive cell and folds its bands.", "In our tests on five chlorides and bromides, the gap in r²SCAN with a U was up to 1.5 eV too narrow.", "r²SCAN+U+rVV10 can choose the wrong magnetic order, or give one to a crystal that really has none."], "values": {"formation_energy_eV_per_atom": -1.703, "energy_above_hull_meV_per_atom": 14, "band_gap_eV": 3.69, "gap_is_direct": true, "least_direct_gap_eV": 3.69, "density_g_per_cm3": 3.99, "volume_Å3_per_atom": 30.37, "magnetic_order": "antiferromagnetic", "kind_of_order_is_decided_in_this_method": true, "net_moment_μB_per_formula_unit": 0.0, "dimensions_of_bonding": 3, "is_polar": false, "nearest_neighbours_Å": {"Mg–Br": 2.64, "Mn–Br": 2.66, "Rb–Br": 3.74}, "neighbours": {"Rb1": "12 Br (6 at 3.74, 3 at 3.79 and 3 at 3.90 Å) [RbBr₁₂ anticuboctahedron]", "Rb2": "12 Br (6 at 3.74, 3 at 3.76 and 3 at 3.81 Å) [RbBr₁₂ cuboctahedron]", "Mg": "6 Br (3 at 2.64 and 3 at 2.66 Å) [MgBr₆ octahedron]", "Mn1 and Mn2": "6 Br at 2.66 to 2.68 Å [MnBr₆ octahedron]", "Br1 and Br2": "1 Mg at 2.64 to 2.66 Å, 1 Mn at 2.66 to 2.68 Å and 4 Rb at 3.74 to 3.90 Å"}, "shortest_distances_of_other_pairs_Å": {"Mg–Mn": 3.21}, "lowest_mixture_of_other_formulas": [{"formula": "RbMgBr3", "space_group": "P6_3/mmc", "share_of_atoms": 0.5, "formation_energy_eV_per_atom": -1.848, "structure_is_by_analogy": true}, {"formula": "RbMnBr3", "space_group": "Pnma", "share_of_atoms": 0.5, "formation_energy_eV_per_atom": -1.585, "structure_is_by_analogy": true}], "energy_above_that_mixture_meV_per_atom": 14}, "structure": {"cell": {"a": 7.471, "c": 37.694}, "sites": [["Rb", "6c", 0, 0, 0.1238], ["Rb", "6c", 0, 0, 0.2925], ["Mg", "6c", 0, 0, 0.4147], ["Mn", "3a", 0, 0, 0], ["Mn", "3b", 0, 0, 0.5], ["Br", "18h", 0.1649, 0.8351, 0.4571], ["Br", "18h", 0.1668, 0.8332, 0.0411]], "relaxed_in": "r²SCAN+U+rVV10 (U = 1.7 eV on Mn)", "before_relaxation": {"source": "a calculated one from the Alexandria database", "space_group": "R-3m", "cell": {"a": 7.636, "c": 38.364}, "sites": [["Rb", "6c", 0, 0, 0.1222], ["Rb", "6c", 0, 0, 0.2936], ["Mg", "6c", 0, 0, 0.4146], ["Mn", "3a", 0, 0, 0], ["Mn", "3b", 0, 0, 0.5], ["Br", "18h", 0.1611, 0.8389, 0.457], ["Br", "18h", 0.166, 0.834, 0.0405]]}}, "notes_on_the_results": {"notes": ["Through its 6 Br, Mg shares a face with 1 Mn, and corners with 3 Mn. Through its 6 Br, Mn1 shares corners with 6 Mg. Through its 6 Br, Mn2 shares faces with 2 Mg. That count leaves out Rb.", "Occupations of the d shells' natural orbitals, out of 1 for each spin, with U = 1.7 eV on Mn: Mn1, majority 1.00 × 3, 0.99 × 2 and minority 0.10 × 2, 0.03 × 3; Mn2, majority 1.00 × 5 and minority 0.11 × 2, 0.03 × 3."]}, "run_times": {"relaxation_and_ground_state": ["The learned potential PET-OMat, first guess at the structure, which DFT may not use (20 atoms): 10 s on 4 vCPUs (AMD EPYC).", "r²SCAN+U+rVV10 single point, 3 runs (20 atoms, 25 k-points, spin-polarised): from 23 s (light settings) to 34 s on 4 vCPUs (Intel Xeon), summing to 82 s.", "r²SCAN+U+rVV10 single point, 10 runs (spin-polarised): from 7 s (20 atoms, 36 k-points, light settings) to 67 s (40 atoms, 32 k-points) on 16 vCPUs (Intel Xeon), summing to 4.5 min.", "r²SCAN+U+rVV10 relaxation (20 atoms, 25 k-points, spin-polarised, 5 steps): 21 s on 16 vCPUs (Intel Xeon).", "r²SCAN+U+rVV10 single point with band energies, 2 runs (40 atoms, 32 k-points, spin-polarised): 66 s (bands at 5 k-points) and 3.3 min (bands at 56 k-points) on 16 vCPUs (Intel Xeon).", "Together these used 2.6 vCPU-hours."]}}